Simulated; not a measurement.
{"formula": "Sr2CuO3", "space_group": "Immm", "property": "orbital make-up of the electronic states", "method": {"name": "r²SCAN, with Löwdin's projections of the states", "program": "our DFT code", "known_error": "In our tests on 61 crystals, our DFT code and VASP agreed within 0.05 eV on a centre and 1 point on a share nine times in ten, but another choice of orbitals often changes a share by 10 to 60% of itself, and typically moves a centre by 0.1 eV, or by 0.3 for an early metal's d and 0.7 for a metal's p."}, "notes": ["Our DFT code projects the states on free atoms' orbitals, made orthogonal by Löwdin's method, and our own script averages over energy, so counts and shares are approximate.", "A shell's centre is the mean energy of the middle 80% of its filled states, over all its element's atoms, and its marks are the means around their 10% and 90% points. Its count includes its share of the bonds, so a formally empty shell has one too.", "What a shell has below the lowest energy that is counted, as in the 2s bands of N, O and F, is left out, so its count can be short.", "Energies are from the valence-band top, and states are counted down to −12 eV. A shell may have gaps between its marks, so its centre is a mean and needn't be a level. Weight in a distant band can pull a mark far out, and the centre too.", "The shares of the highest filled and the lowest empty state are means over any states that are degenerate with them. Those within 0.3 eV can differ, since a flatter band nearby can outweigh that state.", "The rest of the states lies in shells that aren't named, such as most elements' outer s, or in no orbital, as between the atoms. Most metals' empty p shells aren't projected on, so their neighbours' counts and shares take in part of that weight.", "The empty d shell of Sr is projected on for the shares, and not for the counts.", "The d shell of Sr is wide enough to take in part of the neighbours' states, so its weight in the filled states can be too high.", "The remaining notes are on the crystal's structure and ground state.", "r²SCAN can choose the wrong magnetic order, or give one to a crystal that really has none."], "caution": "The crystal's structure or ground state is in some doubt; see the notes after the results.", "values": {"filled_shells": {"Cu 3d": {"electrons_per_atom": 9.3, "centre_eV": -2.94, "lower_mark_eV": -4.6, "upper_mark_eV": -1.2}, "O 2p": {"electrons_per_atom": 5.3, "centre_eV": -2.67, "lower_mark_eV": -4.7, "upper_mark_eV": -1.3}}, "shares_within_0.3_eV_of_the_valence_band_top_percent": {"O 2p": 55, "Cu 3d": 36, "Sr 4d": 3, "the rest": 6}, "shares_within_0.3_eV_of_the_conduction_band_bottom_percent": {"Cu 3d": 49, "O 2p": 42, "Sr 4d": 3, "the rest": 6}, "shares_of_the_highest_filled_state_percent": {"O 2p": 58, "Cu 3d": 34, "Sr 4d": 3, "the rest": 5}, "shares_of_the_lowest_empty_state_percent": {"Cu 3d": 53, "O 2p": 38, "Sr 4d": 3, "the rest": 6}}, "structure": {"cell": {"a": 3.51, "b": 3.915, "c": 12.639}, "sites": [["Sr", "4i", 0, 0, 0.3528], ["Cu", "2a", 0, 0, 0], ["O", "2d", 0.5, 0, 0.5], ["O", "4i", 0, 0, 0.1544]], "relaxed_in": "r²SCAN", "starting_structure": "a measured one from the Crystallography Open Database"}, "ground_state": {"method": "r²SCAN", "program": "our DFT code", "energy_above_hull_meV_per_atom": 0, "magnetic_order": "antiferromagnetic"}, "notes_on_the_results": {"notes": ["The remaining notes are on the crystal's structure and ground state.", "Without a U, the gap in r²SCAN of a compound with moments on an open d shell can be several times too narrow."]}, "run_times": {"this_property": ["Our DFT code, r²SCAN single point with density of states, 2 runs (12 atoms, 5×5×5 k-mesh, 1,584-point k-mesh for the density of states, spin-polarised): 89 s to 1.7 min each on 16 vCPUs (AMD EPYC).", "Of these, the runs added for the analysis of the shells used 27 vCPU-minutes.", "Of these, the runs added for the analysis of the band edges used 24 vCPU-minutes."]}}